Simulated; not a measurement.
{"formula": "Cd3InCr8S16", "space_group": "R3m", "property": "orbital make-up of the electronic states", "method": {"name": "r²SCAN, with Löwdin's projections of the states", "program": "our DFT code", "known_error": "In our tests on 61 crystals, our DFT code and VASP agreed within 0.05 eV on a centre and 1 point on a share nine times in ten, but another choice of orbitals often changes a share by 10 to 60% of itself, and typically moves a centre by 0.1 eV, or by 0.3 for an early metal's d and 0.7 for a metal's p."}, "notes": ["Our DFT code projects the states on free atoms' orbitals, made orthogonal by Löwdin's method, and our own script averages over energy, so counts and shares are approximate.", "A shell's centre is the mean energy of the middle 80% of its filled states, over all its element's atoms, and its marks are the means around their 10% and 90% points. Its count includes its share of the bonds, so a formally empty shell has one too.", "In our tests against measurement (in arXiv:1505.05245 and arXiv:2007.11150), r²SCAN put the d states of Zn and Cd 1.6 to 3.2 eV too high.", "Energies are from the Fermi level, and states are counted down to −17 eV. A shell may have gaps between its marks, so its centre is a mean and needn't be a level. Weight in a distant band can pull a mark far out, and the centre too.", "Densities of states are of both spins, and are converged to about 5%, except beside narrow peaks and in dips. Those at the Fermi level are averaged over about 0.1 eV, so beside a steep edge they take in its tail.", "The rest of the states lies in shells that aren't named, such as most elements' outer s, or in no orbital, as between the atoms. Most metals' empty p shells aren't projected on, so their neighbours' counts and shares take in part of that weight.", "These states are calculated without spin–orbit coupling, which would split In 5p.", "The remaining notes are on the crystal's structure and ground state.", "Without a U, r²SCAN can turn an insulating sulfide or selenide with moments into a metal, as r²SCAN did GaV₄S₈ in our tests, though most such metals had no gap in HSE06 either.", "r²SCAN can give a metal moments that are too large, or that the real one lacks, and can choose the wrong order."], "structure": {"cell": {"a": 7.288, "c": 35.701}, "sites": [["Cd", "3a", 0, 0, 0], ["Cd", "3a", 0, 0, 0.1251], ["Cd", "3a", 0, 0, 0.4998], ["In", "3a", 0, 0, 0.6246], ["Cr", "3a", 0, 0, 0.314], ["Cr", "3a", 0, 0, 0.8119], ["Cr", "9b", 0.165, 0.835, 0.8952], ["Cr", "9b", 0.1658, 0.8342, 0.3959], ["S", "3a", 0, 0, 0.1952], ["S", "3a", 0, 0, 0.4299], ["S", "3a", 0, 0, 0.6943], ["S", "3a", 0, 0, 0.9298], ["S", "9b", 0.1465, 0.8535, 0.768], ["S", "9b", 0.1471, 0.8529, 0.2686], ["S", "9b", 0.1864, 0.8136, 0.0236], ["S", "9b", 0.1868, 0.8132, 0.5229]], "relaxed_in": "r²SCAN", "starting_structure": "a guess, made by putting other elements into another crystal's structure, and relaxing or resizing it with learned potentials"}, "values": {"filled_shells": {"Cd 4d": {"electrons_per_atom": 10.0, "centre_eV": -9.69, "lower_mark_eV": -9.8, "upper_mark_eV": -9.2}, "In 5s": {"electrons_per_atom": 1.0, "centre_eV": -7.92, "lower_mark_eV": -14.7, "upper_mark_eV": -2.8}, "In 5p": {"electrons_per_atom": 1.5, "centre_eV": null, "lower_mark_eV": null, "upper_mark_eV": -3.0}, "Cr 3d": {"electrons_per_atom": 4.7, "centre_eV": -3.52, "lower_mark_eV": -6.6, "upper_mark_eV": -2.2}, "S 3p": {"electrons_per_atom": 4.8, "centre_eV": -4.44, "lower_mark_eV": -6.5, "upper_mark_eV": -2.5}}, "states_at_the_fermi_level_per_eV_per_atom": 0.26, "mean_states_per_eV_per_atom_in_ranges_from_the_fermi_level": {"−1.5 to 0 eV": 0.024, "−0.3 to 0 eV": 0.11, "0 to 0.3 eV": 0.38, "0 to 1.5 eV": 0.67}, "shares_at_the_fermi_level_percent": {"Cr 3d": 56, "S 3p": 21, "In 5s": 4, "In 5p": 3, "the rest": 16}, "states_at_the_fermi_level_per_eV_per_atom_of_its_element": {"Cd 4d": 0.003, "In 5s": 0.3, "In 5p": 0.19, "Cr 3d": 0.51, "S 3p": 0.097}}, "ground_state": {"method": "r²SCAN", "program": "our DFT code", "energy_above_hull_meV_per_atom": 8, "magnetic_order": "ferromagnetic"}, "notes_on_the_results": {"notes": ["Part of In 5p lies far down, among the s bands, which pull its lower mark down to −14.6 eV, and can pull its centre too, which comes out at −7.74 eV, so neither is given as a value.", "Within 1.5 eV of the Fermi level the density of states, per eV and atom and averaged over about 0.1 eV, is highest (1.00) at +1.05 eV. Unaveraged, it is under 0.002, as in a gap or a very light band, from about −1.68 to −0.63 eV.", "The remaining notes are on the crystal's structure and ground state.", "The ground state's Fermi level lies about 0.7 eV above a gap of about 1.0 eV, with 1 electron between them for every 28 atoms."]}, "run_times": {"this_property": ["Our DFT code, r²SCAN single point with density of states (28 atoms, 6×6×6 k-mesh, 11×11×11 k-mesh for the density of states, spin-polarised): 15 min on 16 vCPUs (Intel Xeon)."]}}